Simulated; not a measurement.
{"formula": "Ag2CdSiSe4", "space_group": "I-42m", "property": "infrared spectrum", "method": {"name": "r²SCAN+rVV10, from the harmonic vibrations at Γ and the Born charges, with the response to a field in r²SCAN", "program": "dft", "known_error": "In our tests of r²SCAN on 200 measured infrared and Raman lines of 41 crystals, half of the frequencies were within 1.6% and nine in ten within 7%, soft ones worst, but no intensity was compared with a measurement."}, "notes": ["By symmetry, the optical modes are 2A1 + 2B1, seen in Raman spectra alone; 4B2 + 6E, seen in both Raman and infrared spectra; and A2, seen in neither.", "Only a few kinds of bond are examined in naming a mode's motion, so it may also stretch others.", "The lines are at their harmonic, transverse frequencies. Stability away from Γ wasn't calculated. Intensities are areas, averaged over directions and for a mole of the formula as it's written. A relative one has the largest as 100, and is null where symmetry forbids the line. Brackets give the direction of the field that is absorbed. Only the main shares of the kinetic energy are given.", "The remaining notes are on the crystal's structure and ground state.", "Another structure of this formula, one from our own calculations in space group I-4, lies 12 meV per atom below the crystal.", "r²SCAN+rVV10 puts Cu's and Ag's filled d levels too high, so such a compound's gap is typically 0.6 to 1.1 eV too narrow, and can close."], "structure": {"cell": {"a": 5.805, "c": 12.01}, "sites": [["Ag", "4d", 0, 0.5, 0.25], ["Cd", "2a", 0, 0, 0], ["Si", "2b", 0, 0, 0.5], ["Se", "8i", 0.2217, 0.2217, 0.3846]], "relaxed_in": "r²SCAN+rVV10", "starting_structure": "a calculated one, made by putting other elements into a structure from the Materials Project or the Crystallography Open Database and relaxing it with the learned potential PET-OMat"}, "values": {"infrared_active_lines": 10, "strongest_line_cm-1": 381, "its_intensity_km_per_mol": 794, "total_intensity_km_per_mol": 1602, "highest_polar_longitudinal_frequency_cm-1": 427, "lines": [{"frequency_cm-1": 22, "symmetry": "E (⊥ c)", "relative_intensity": 0, "raman_active": true, "kinetic_energy": "Ag 37%, Cd 33%, Se 30%"}, {"frequency_cm-1": 37, "symmetry": "B1", "relative_intensity": null, "raman_active": true, "kinetic_energy": "Ag 76%, Se 24%"}, {"frequency_cm-1": 59, "symmetry": "E (⊥ c)", "relative_intensity": 0, "raman_active": true, "kinetic_energy": "Ag 78%, Se 18%"}, {"frequency_cm-1": 69, "symmetry": "B2 (∥ c)", "relative_intensity": 0, "raman_active": true, "kinetic_energy": "Cd 64%, Se 22%"}, {"frequency_cm-1": 128, "symmetry": "E (⊥ c)", "relative_intensity": 32, "raman_active": true, "kinetic_energy": "Se 42%, Ag 30%, Cd 24%", "motion": "stretches Ag–Se"}, {"frequency_cm-1": 130, "symmetry": "B2 (∥ c)", "relative_intensity": 9, "raman_active": true, "kinetic_energy": "Ag 60%, Se 36%", "motion": "stretches Ag–Se"}, {"frequency_cm-1": 150, "symmetry": "A2", "relative_intensity": null, "raman_active": false, "kinetic_energy": "Se 100%", "motion": "turns SiSe₄ groups"}, {"frequency_cm-1": 167, "symmetry": "E (⊥ c)", "relative_intensity": 2, "raman_active": true, "kinetic_energy": "Se 69%, Cd 18%", "motion": "stretches Ag–Se and Cd–Se"}, {"frequency_cm-1": 171, "symmetry": "A1", "relative_intensity": null, "raman_active": true, "kinetic_energy": "Se 100%", "motion": "bends SiSe₄ groups"}, {"frequency_cm-1": 174, "symmetry": "E (⊥ c)", "relative_intensity": 12, "raman_active": true, "kinetic_energy": "Se 78%", "motion": "stretches Ag–Se"}, {"frequency_cm-1": 189, "symmetry": "B2 (∥ c)", "relative_intensity": 2, "raman_active": true, "kinetic_energy": "Se 80%, Cd 19%", "motion": "bends SiSe₄ groups"}, {"frequency_cm-1": 190, "symmetry": "B1", "relative_intensity": null, "raman_active": true, "kinetic_energy": "Se 76%, Ag 24%", "motion": "bends SiSe₄ groups"}, {"frequency_cm-1": 220, "symmetry": "A1", "relative_intensity": null, "raman_active": true, "kinetic_energy": "Se 100%", "motion": "stretches Si–Se symmetrically"}, {"frequency_cm-1": 381, "symmetry": "E (⊥ c)", "relative_intensity": 100, "raman_active": true, "kinetic_energy": "Si 83%, Se 16%", "motion": "stretches Si–Se antisymmetrically"}, {"frequency_cm-1": 412, "symmetry": "B2 (∥ c)", "relative_intensity": 44, "raman_active": true, "kinetic_energy": "Si 84%, Se 16%", "motion": "stretches Si–Se antisymmetrically"}]}, "ground_state": {"method": "r²SCAN+rVV10", "program": "dft", "energy_above_hull_meV_per_atom": 30, "magnetic_order": "none"}, "notes_on_the_results": {"notes": ["The Born charges, as means over directions and each element's atoms, are 1.18 for Ag, 2.37 for Cd, 2.72 for Si and −1.86 for Se. A line's dipole needn't follow from the mean Born charges, since their principal values run from 1.56 to 2.77 for Cd and from −2.94 to −1.17 for Se."]}, "run_times": {"this_property": ["r²SCAN+rVV10 finite-difference Γ-point phonons with their ground state (8 atoms, 147 k-points): 78 s on 16 vCPUs (AMD EPYC).", "r²SCAN DFPT permittivity and Born charges with their ground state (8 atoms, 147 k-points, 8×8×8 k-mesh for the density and further k-points of its own for the field's response): 89 s on 16 vCPUs (AMD EPYC).", "Together these used 45 vCPU-minutes."]}}